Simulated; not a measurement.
{"material": "amorphous Zn₅₀Hf₂₅Mg₂₅ oxide", "nominal_atomic_percent": {"Hf": 11.11, "Mg": 11.11, "O": 55.56, "Zn": 22.22}, "how_its_cells_were_made": "The learned potential PET-MAD-S 1.6 cooled 6 melts of about 99 atoms (starting temperature 3700 to 4200 K) at 82 to 270 K/ps, with its pressure corrected to DFT's, to 45% of their starting temperature, and then to 300 K in a few ps. VASP, in r²SCAN+rVV10 without spin, then relaxed each glass's atoms and volume at 0 K. Springs kept the hot anions from pairing. So fast a quench leaves more disorder than a real glass has, and the composition may really crystallise or unmix.", "cell": "Number 6 of 6. One cell's values scatter about the glass's.", "atoms_in_the_cell": {"Hf": 11, "Mg": 11, "O": 55, "Zn": 22}, "structure": {"method": "A learned potential's quench, last relaxed in r²SCAN+rVV10 by our DFT code.", "cubic_cell_side_angstrom": 10.61, "positions_angstrom": {"Hf": [[8.17, 1.1, 10.04], [2.48, 9.24, 0.84], [7.37, 8.75, 9.71], [10.35, 6.02, 9.46], [0.04, 3.6, 4.24], [1.61, 9.26, 5.33], [5.15, 3.95, 1.51], [3.37, 1.5, 6.97], [2.99, 4.0, 4.69], [0.27, 6.69, 3.0], [0.04, 2.58, 7.44]], "Mg": [[6.32, 5.32, 3.95], [2.57, 6.21, 7.39], [10.14, 3.54, 0.14], [5.13, 1.55, 9.49], [1.36, 1.0, 2.36], [4.94, 6.67, 9.84], [7.23, 4.34, 9.27], [5.34, 4.14, 6.74], [6.58, 9.78, 4.75], [8.01, 9.04, 2.07], [2.35, 6.36, 0.25]], "O": [[6.21, 0.21, 10.53], [0.71, 10.08, 1.17], [5.85, 7.94, 8.67], [4.39, 2.96, 8.07], [2.9, 8.14, 7.06], [3.28, 0.06, 2.04], [9.59, 3.84, 6.0], [9.93, 1.19, 8.98], [5.05, 6.73, 3.4], [9.37, 7.52, 1.93], [9.54, 1.19, 6.25], [0.1, 7.75, 4.71], [3.84, 5.42, 6.01], [1.46, 3.19, 5.9], [9.85, 4.95, 3.09], [8.33, 9.62, 3.88], [4.2, 2.61, 5.54], [2.54, 10.16, 9.69], [0.61, 6.24, 7.62], [1.75, 1.71, 8.07], [0.71, 5.21, 0.45], [4.76, 0.35, 7.89], [2.94, 8.25, 4.23], [7.01, 2.33, 8.82], [8.59, 2.5, 0.69], [4.25, 2.6, 0.3], [3.26, 5.81, 9.16], [8.53, 8.38, 6.65], [6.8, 5.33, 7.58], [4.57, 4.11, 3.48], [7.71, 10.29, 8.4], [5.65, 9.71, 3.0], [0.5, 9.38, 7.07], [6.87, 7.79, 0.88], [6.06, 2.16, 2.41], [1.73, 2.86, 3.28], [1.7, 5.44, 3.98], [9.26, 2.23, 3.67], [1.08, 7.73, 10.0], [3.37, 5.04, 1.38], [5.69, 4.92, 10.38], [5.65, 8.52, 5.92], [7.01, 4.72, 2.21], [9.03, 7.69, 9.42], [10.37, 3.97, 8.79], [3.13, 0.04, 5.55], [7.59, 6.42, 4.97], [8.59, 9.93, 0.42], [1.77, 7.45, 1.92], [6.73, 3.76, 5.25], [0.99, 2.26, 0.73], [0.85, 10.57, 4.05], [6.66, 0.97, 5.46], [8.69, 5.16, 10.31], [3.97, 7.81, 0.54]], "Zn": [[10.18, 7.53, 6.85], [6.61, 0.93, 7.36], [4.36, 7.27, 5.22], [1.74, 8.84, 8.5], [9.63, 0.34, 4.36], [1.17, 0.98, 9.9], [8.69, 7.92, 4.72], [5.3, 0.54, 1.6], [7.94, 2.98, 2.4], [4.59, 9.06, 7.52], [8.12, 2.33, 5.45], [8.11, 5.0, 6.16], [5.29, 8.01, 1.99], [3.89, 4.06, 9.54], [3.2, 6.45, 2.91], [5.66, 2.3, 4.3], [6.86, 7.27, 6.91], [10.19, 8.71, 0.38], [2.02, 3.69, 1.39], [9.35, 10.18, 7.37], [3.86, 9.98, 3.81], [8.01, 6.09, 1.24]]}}, "density": {"method": "The volume that VASP's r²SCAN+rVV10 gave after the learned potential's quench.", "known_error": "It was 4% from the measured density (root mean square) in 45 oxide glasses and dense films.", "g_per_cm3": 6.32}, "thermal_conductivity": {"method": "Calculated by the harmonic theory of Allen and Feldman, in r²SCAN+rVV10 without spin, by our plane-wave PAW DFT code. That relaxed the cell's atoms again at its volume, to 0.003 eV/Å, and found its force constants by perturbation theory, at 500 eV and Γ. They were interpolated to 4×4×4 wavevectors, with the long-ranged forces of the Born charges. A mode's diffusivity sums its couplings to the others by the heat flux, and we gave that sum's delta function a Gaussian's standard deviation of 1.1 meV, which is four spacings of the lower half of the modes. The modes have Bose–Einstein statistics, and the structure is frozen at every temperature. Anharmonicity, the long free paths of sound waves, any electrons' heat and a film's interfaces are left out.", "known_error": "It usually reads low, and it failed its check on films. For about 55 bulk oxide glasses at room temperature, it gave a median 0.8 of the measured value, and 0.65 to 1.1 for eight in ten. About a quarter of those were measured as diffusivities, which we multiplied by our own heat capacities. For 19 oxide and nitride films the median was 0.8 too, but that range was 0.5 to 1.6, and it predicted the changes between one laboratory's films no better than assuming none. In–Zn and In–Ga–Zn oxides read 0.45 to 0.75, and no oxide of Hf or Zr could be checked. Other temperatures are nearly unchecked, and the cold values can be much lower still, as Si₃N₄'s was at 100 K.", "at_300_k_w_per_m_k": 0.81, "along_x_y_and_z_at_300_k_w_per_m_k": [0.846, 0.758, 0.827], "by_temperature_w_per_m_k": {"100 K": 0.423, "150 K": 0.572, "200 K": 0.68, "250 K": 0.757, "300 K": 0.81, "400 K": 0.875, "500 K": 0.911, "600 K": 0.932}}, "dielectric_response": {"method": "Perturbation theory in r²SCAN+rVV10 by our DFT code, on a shifted 2×2×2 mesh, with the ions' part from the harmonic modes at Γ. One soft mode can dominate that part in a cell.", "known_error": "These weren't themselves checked against measurements. In 356 oxide cells both constants were a median 2% above those of a method in VASP, whose static constant erred by about 25% against measured oxides. That one was 1.6 to 1.8 times too high for five of nine films with much La or Zr, and only 0.4 to 0.6 of the four highest measured constants, those of Nb₂O₅, SrTa₂O₆, LaLuO₃ and a bismuth borate.", "electronic_dielectric_constant": 3.83, "static_dielectric_constant": 14.3, "mean_born_charges_e": {"Hf": 4.67, "Mg": 2.05, "O": -2.18, "Zn": 2.09}}, "notes_on_the_results": {"remarks": ["1 of the 6 melts showed Bragg peaks at first, and ended amorphous only when cooled again, faster."]}, "run_times": ["r²SCAN+rVV10 relaxation, perturbation theory with a field and Allen–Feldman sums in our DFT code (99 atoms): 620 s on 16 vCPUs (AMD EPYC)."]}